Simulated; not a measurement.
{"formula": "PbInBr2Cl", "space_group": "Cmcm", "property": "orbital make-up of the electronic states", "method": {"name": "r²SCAN+rVV10, with Löwdin's projections of the states", "program": "our DFT code", "known_error": "In our tests on 61 crystals, our DFT code and VASP agreed within 0.05 eV on a centre and 1 point on a share nine times in ten, but another choice of orbitals often changes a share by 10 to 60% of itself, and typically moves a centre by 0.1 eV, or by 0.3 for an early metal's d and 0.7 for a metal's p."}, "notes": ["Our DFT code projects the states on free atoms' orbitals, made orthogonal by Löwdin's method, and our own script averages over energy, so counts and shares are approximate.", "A shell's centre is the mean energy of the middle 80% of its filled states, over all its element's atoms, and its marks are the means around their 10% and 90% points. Its count includes its share of the bonds, so a formally empty shell has one too.", "Energies are from the valence-band top, and states are counted down to −17 eV. A shell may have gaps between its marks, so its centre is a mean and needn't be a level. Weight in a distant band can pull a mark far out, and the centre too.", "The shares of the highest filled and the lowest empty state are means over any states that are degenerate with them. Those within 0.3 eV can differ, since a flatter band nearby can outweigh that state.", "The rest of the states lies in shells that aren't named, such as most elements' outer s, or in no orbital, as between the atoms.", "These states are calculated without spin–orbit coupling, which would split Br 4p, In 5p and Pb 6p.", "The remaining notes are on the crystal's structure and ground state.", "Without spin–orbit coupling, the gap in r²SCAN+rVV10 of a halide of Tl or Pb is typically about 10% too narrow.", "With spin–orbit coupling a gap in r²SCAN+rVV10 is usually too narrow, so it needn't be nearer the real one than the gap without."], "values": {"filled_shells": {"Pb 6s": {"electrons_per_atom": 2.0, "centre_eV": -6.87, "lower_mark_eV": -8.3, "upper_mark_eV": -1.1}, "Pb 6p": {"electrons_per_atom": 1.3, "centre_eV": null, "lower_mark_eV": null, "upper_mark_eV": -2.0}, "In 5s": {"electrons_per_atom": 1.9, "centre_eV": -2.13, "lower_mark_eV": -4.4, "upper_mark_eV": -0.2}, "In 5p": {"electrons_per_atom": 0.8, "centre_eV": null, "lower_mark_eV": null, "upper_mark_eV": -1.7}, "Br 4p": {"electrons_per_atom": 5.4, "centre_eV": -2.2, "lower_mark_eV": -3.7, "upper_mark_eV": -0.9}, "Cl 3p": {"electrons_per_atom": 5.4, "centre_eV": -2.91, "lower_mark_eV": -4.3, "upper_mark_eV": -1.5}}, "shares_within_0.3_eV_of_the_valence_band_top_percent": {"In 5s": 45, "Br 4p": 39, "Cl 3p": 9, "Pb 6s": 3, "Pb 6p": 2, "the rest": 1}, "shares_within_0.3_eV_of_the_conduction_band_bottom_percent": {"Pb 6p": 57, "In 5p": 25, "Br 4p": 4, "In 5s": 1, "Cl 3p": 1, "the rest": 13}, "shares_of_the_highest_filled_state_percent": {"In 5s": 46, "Br 4p": 44, "Cl 3p": 4, "Pb 6s": 2, "In 5p": 1, "the rest": 2}, "shares_of_the_lowest_empty_state_percent": {"Pb 6p": 57, "In 5p": 27, "Br 4p": 1, "In 5s": 1, "the rest": 14}}, "structure": {"cell": {"a": 4.394, "b": 13.906, "c": 10.608}, "sites": [["Pb", "4a", 0, 0, 0], ["In", "4c", 0, 0.2621, 0.25], ["Br", "8f", 0, 0.3567, 0.5573], ["Cl", "4c", 0, 0.9203, 0.25]], "relaxed_in": "r²SCAN+rVV10", "starting_structure": "a calculated one from the Alexandria database"}, "ground_state": {"method": "r²SCAN+rVV10", "program": "our DFT code", "energy_above_hull_meV_per_atom": 39, "magnetic_order": "none"}, "notes_on_the_results": {"notes": ["Part of Pb 6p lies far down, among the s bands, which pull its lower mark down to −14.7 eV, and can pull its centre too, which comes out at −4.49 eV, so neither is given as a value.", "Part of In 5p lies far down, among the s bands, which pull its lower mark down to −14.8 eV, and can pull its centre too, which comes out at −4.78 eV, so neither is given as a value."]}, "run_times": {"this_property": ["Our DFT code, r²SCAN+rVV10 single point with density of states (10 atoms, 108 k-points, 1,014-point k-mesh for the density of states): 15 s on 16 vCPUs (AMD EPYC)."]}}